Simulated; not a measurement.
{"formula": "C12H11Br2HgN3O2", "space_group": "P-1", "property": "effective masses", "method": {"name": "r²SCAN+rVV10 without spin–orbit coupling or phonons, as the bare bands' conductivity masses, averaged over each edge's carriers at 300 K", "program": "The DFT code and BoltzTraP2 26.3.1"}, "notes": ["A carrier's mass is the harmonic mean over directions.", "The distance to the next band is the least at one k-point, among the states within 0.1 eV of the edge.", "A density-of-states mass gives the effective density of states at 300 K, and can lie under the conductivity mass where a band isn't parabolic.", "Values are capped at 50 mₑ. A heavier mass is only rough, and the interpolation's noise can make it far too light.", "Coordinates of k are in the reciprocal axes of the conventional cell."], "caution": "The crystal's structure or ground state is in some doubt; see the notes after the results.", "structure": {"cell": {"a": 7.807, "b": 8.124, "c": 12.976, "alpha": 97.08, "beta": 96.88, "gamma": 117.06}, "sites": [["Hg", "2i", 0.2426, 0.4981, 0.4841], ["C", "2i", 0.0069, 0.0791, 0.3275], ["C", "2i", 0.0257, 0.0682, 0.7528], ["C", "2i", 0.1118, 0.4971, 0.8769], ["C", "2i", 0.1724, 0.1419, 0.1582], ["C", "2i", 0.2016, 0.2909, 0.2362], ["C", "2i", 0.2781, 0.8224, 0.8675], ["C", "2i", 0.2744, 0.1841, 0.0665], ["C", "2i", 0.3342, 0.0094, 0.9168], ["C", "2i", 0.3457, 0.788, 0.7773], ["C", "2i", 0.4609, 0.16, 0.8758], ["C", "2i", 0.4707, 0.9395, 0.7362], ["C", "2i", 0.4711, 0.8767, 0.2143], ["O", "2i", 0.1568, 0.6875, 0.9151], ["O", "2i", 0.3636, 0.3459, 0.0526], ["N", "2i", 0.0604, 0.9625, 0.1642], ["N", "2i", 0.1218, 0.2578, 0.3216], ["N", "2i", 0.2564, 0.0269, 0.006], ["H", "2i", 0.0176, 0.4136, 0.9264], ["H", "2i", 0.0592, 0.9468, 0.6034], ["H", "2i", 0.0333, 0.449, 0.7943], ["H", "2i", 0.1214, 0.2127, 0.7479], ["H", "2i", 0.1766, 0.9052, 0.0304], ["H", "2i", 0.2462, 0.4843, 0.8853], ["H", "2i", 0.294, 0.4355, 0.2301], ["H", "2i", 0.3034, 0.6446, 0.7398], ["H", "2i", 0.3709, 0.7603, 0.2459], ["H", "2i", 0.4766, 0.0866, 0.3345], ["H", "2i", 0.5046, 0.3031, 0.9142], ["Br", "2i", 0.1595, 0.7485, 0.4434], ["Br", "2i", 0.3706, 0.3274, 0.5936]], "relaxed_in": "r²SCAN+rVV10", "starting_structure": "a measured one from the Crystallography Open Database"}, "values": {"electron_mass_mₑ": 5.5, "electron_masses_by_direction_mₑ": {"at 7° from b": 3.5, "at 13° from [10−1]": 5.5, "at 23° from [111]": 14}, "electron_density_of_states_mass_mₑ": 4.2, "effective_density_of_conduction_states_at_300_K_per_cm3": 2.1e+20, "conduction_bottom_at": "zone-boundary point k = (0, 0.5, −0.5)", "distance_to_the_next_conduction_band_eV": 0.02, "hole_mass_mₑ": 26, "hole_masses_by_direction_mₑ": {"at 12° from b": 18, "at 29° from the normal to the bc plane": 26, "at 6° from [10−1]": "over 50"}, "hole_density_of_states_mass_mₑ": 11, "effective_density_of_valence_states_at_300_K_per_cm3": 9.8e+20, "valence_top_at": "near k = (0.31, 0.08, 0.19)", "distance_to_the_next_valence_band_eV": 0.02}, "ground_state": {"method": "r²SCAN+rVV10", "program": "dft", "energy_above_hull_meV_per_atom": 263, "magnetic_order": "none"}, "notes_on_the_results": {"notes": ["Holes, whose edge lies at a point near k = (0.31, 0.08, 0.19): 18.0 mₑ at 12° from b, 25.9 at 29° from the normal to the bc plane and 51 at 6° from [10−1], with a harmonic mean of 26.4. Their density-of-states mass, with all bands and valleys, is 11.5 mₑ. At the edge's own wavevector, the next band lies 0.09 eV lower. Among the states within 0.1 eV of the edge, that vertical distance falls to about 0.02 eV.", "The remaining notes are on the crystal's structure and ground state.", "Its volume ends 7% smaller than in the measured structure from which it began. The calculation leaves out thermal and zero-point expansion.", "In our tests on crystals of molecules, so narrow a gap in r²SCAN+rVV10 was typically 25 to 40% narrower than HSE06's, which may itself be too narrow."], "on_the_method": {"known_error": "We have no test on crystals of molecules or on bands as narrow as its electrons' and holes', whose masses depend strongly on the functional, and whose real carriers often hop as small polarons."}}, "run_times": {"this_property": ["r²SCAN+rVV10 single point with band energies, 5 runs (62 atoms, 18 k-points): from 8 s (bands at 1 k-point) to 1.9 min (bands at 320 k-points) on 16 vCPUs, summing to 4.6 min.", "BoltzTraP2, band interpolation and Boltzmann transport (62 atoms, 6 bands, 293 irreducible k-points): 4 s on 4 vCPUs (AMD EPYC).", "Together these used 74 vCPU-minutes."]}}